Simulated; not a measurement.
{"formula": "C12H24INaO6", "space_group": "R-3", "property": "lattice thermal conductivity", "of": {"temperature_K": 600}, "method": {"name": "the phonons' Boltzmann equation with three-phonon, four-phonon and isotope scattering, and wave-like tunnelling between branches, on forces from r²SCAN+rVV10", "program": "The DFT code, phono3py 4.13 and FourPhonon 1.3, with our own scripts for the force constants", "known_error": "In our tests near 300 K, some in PBEsol, crystals that were too anharmonic for this method or had imaginary modes came out at 0.3 to 4 times the measured value."}, "notes": ["Wavevectors q are in the reciprocal axes of the conventional cell.", "The values leave out spin–orbit coupling.", "The remaining notes are on the crystal's structure and ground state.", "The gap in r²SCAN+rVV10 is typically 20 to 30% too narrow, by our tests.", "With spin–orbit coupling a gap in r²SCAN+rVV10 is usually too narrow, so it needn't be nearer the real one than the gap without."], "caution": "Some of these results are doubtful; see the notes after them.", "values": {"conductivity_W_per_m_K": null}, "structure": {"cell": {"a": 10.627, "c": 12.274}, "sites": [["Na", "3a", 0, 0, 0], ["H", "18f", -0.0008, 0.4863, 0.305], ["H", "18f", 0.0159, 0.8857, 0.2509], ["H", "18f", 0.0315, 0.7316, 0.2143], ["H", "18f", 0.0216, 0.7528, 0.7202], ["C", "18f", 0.0149, 0.5262, 0.3885], ["C", "18f", 0.0411, 0.2225, 0.7852], ["O", "18f", 0.0769, 0.2079, 0.8951], ["I", "3b", 0, 0, 0.5]], "relaxed_in": "r²SCAN+rVV10", "starting_structure": "a measured one from the Crystallography Open Database"}, "ground_state": {"method": "r²SCAN+rVV10", "program": "dft", "energy_above_hull_meV_per_atom": 199, "magnetic_order": "none"}, "notes_on_the_results": {"notes": ["The conductivity isn't settled, since the calculation gives its phonons a mean width of 28.9% of their frequencies, counting none as over 100%, which is too wide for the method, whose limit is 8%. That width may be the method's error, since the crystal has stiff bonds, with phonons up to 3119 cm⁻¹, and where such bonds swing, as in a molecular ion, this method can overstate four-phonon scattering. Without four-phonon scattering, whose calculated rates are unsure once they are so high, the mean width would be 3.0%. The fitted force constants give no imaginary phonon.", "The solution itself came to 3.12 W/(m K), as a mean over directions. That and the figures below may be far off, and count as no values. In our tests, crystals that were too anharmonic mostly came out at 0.4 to 0.9 times their measured conductivities, but CuI at 4 times. The force constants were fitted to the forces in 48 randomly displaced supercells, with Born charges found by perturbation theory with r²SCAN.", "By direction, the solution came to 3.10 W/(m K) in the plane of a and b, and 3.16 along c.", "The heat capacity is 2.61 MJ/(m³ K). In displacements as large as classical thermal motion's, the cubic forces are 17% of the harmonic ones. The strongest bonds set that figure, which says little of a loosely held atom. Over all the modes, most of which carry little heat, the phonons' widths are on average 28.9% of their frequencies, and would be 3.0% without four-phonon scattering. Four-phonon collisions make 34% of the scattering of those that carry the heat.", "Half of the heat is carried by phonons below 36 cm⁻¹, and nine tenths below 110, in a spectrum that reaches 3119 and whose widest gap runs from 1494 to 2966. Half is carried by free paths of over 1.7 nm, in modes that hold 0.71% of the heat capacity. Half is carried by phonons that are faster than 1.5 km/s, and half by those that live longer than 1.3 ps. These medians follow whichever modes still carry the heat, so more scattering can raise them.", "By frequency, in steps of 25 cm⁻¹ from zero, the shares of the heat are 32, 35, 16, 7, 2, 2, 1, 0, 0 and 3%, with 3% above 250. By branch, counted from the lowest at each wavevector, the first 6 carry 11, 19, 27, 4, 12 and 6%, and the other 126 together 21%.", "These are the 8 modes with the largest shares of the heat on this mesh of 225 wavevectors, each with its number of equivalent wavevectors, its frequency, speed and lifetime, and their joint share: branch 3 at q = (1/5, 0, 0), ×6, 25 cm⁻¹, 2.4 km/s, 4.2 ps, 9.7%; branch 3 at q = (0, 0, 1/3), ×2, 34 cm⁻¹, 3.2 km/s, 2.9 ps, 6.0%; branch 2 at q = (1/5, 0, 0), ×6, 18 cm⁻¹, 2.3 km/s, 2.4 ps, 5.1%; branch 1 at q = (1/5, 0, 0), ×6, 15 cm⁻¹, 1.8 km/s, 2.8 ps, 3.7%; branch 2 at q = (1/5, 0, 1/3), ×6, 24 cm⁻¹, 1.6 km/s, 3.1 ps, 3.5%; branch 5 at q = (1/5, 0, 1/3), ×6, 46 cm⁻¹, 1.8 km/s, 1.4 ps, 2.1%; branch 2 at q = (0, 1/5, 1/3), ×6, 24 cm⁻¹, 1.2 km/s, 3.1 ps, 2.0%; branch 1 at q = (0, 0, 1/3), ×2, 20 cm⁻¹, 1.9 km/s, 2.8 ps, 2.0%. The modes nearest Γ also stand for the longer waves that the mesh misses, so their shares, and those of the lowest frequencies, depend on the mesh. The four-phonon rates are sampled at random, so the lifetime and share of a mode that is scattered mostly that way can be far off.", "It would be 5% higher without four-phonon scattering, the same with one isotope of each element, and the same by relaxation times. Tunnelling between modes gives 97% of it, or 3.0 W/(m K), which is left out of the shares of the heat above. In grains of 100 nm, whose walls scatter every phonon, it is 3.11 W/(m K), or 100% as much. That includes 3.0 W/(m K) of tunnelling, which was calculated again with the walls' scattering added to the modes' widths. Of the heat in those grains, tunnelling aside, half is carried below 39 cm⁻¹ and nine tenths below 111, and the lowest three branches carry 56%. Tunnelling isn't calculated again for the mean values without four-phonon scattering and with one isotope of each element, but is held at 3.0 W/(m K).", "By the fitted force constants, the lowest optical mode at Γ is 33 cm⁻¹, moving the atoms mostly perpendicular to c, with 64% of its kinetic energy on I, 19% on C and 12% on O; and the lowest mode of the waves that double the cell, at q = (0, 0, 3/2), is 23 cm⁻¹, moving the atoms mostly perpendicular to c, with 75% of its kinetic energy on I and 14% on C. Under 40 cm⁻¹ the fit can be off by tens of cm⁻¹, and can hide a weak instability. A mode can be low because its atoms are heavy, so these shares needn't show which atom is held most loosely.", "At 600 K its phonons are strongly damped. Heat then also shifts their frequencies, which is left out, and can change the value by a third or more. The widths and the four-phonon share may be too high, and the conductivity too low, since the crystal has stiff bonds, with phonons up to 3119 cm⁻¹, and where such bonds swing, as in a molecular ion, this method can overstate four-phonon scattering. Hydrogen's zero-point motion is large, and its effect on the force constants is left out. In our test, r²SCAN gave LiH 1.5 times its measured conductivity, and NaH 3 times a pressed pellet's.", "A separate calculation of its harmonic spectrum, by frozen waves, found no imaginary mode at its own wavevectors.", "The remaining notes are on the crystal's structure and ground state.", "Its volume ends 5% smaller than in the measured structure from which it began."]}, "run_times": {"this_property": ["Drawing of randomly displaced supercells: 4 s on 4 vCPUs (AMD EPYC).", "r²SCAN+rVV10 single point, 52 runs: from 8 s (132 atoms, 4 k-points) to 27 s (220 atoms, 2×2×2 k-mesh) on 16 vCPUs (AMD EPYC), summing to 11 min.", "r²SCAN DFPT permittivity and Born charges with their ground state (44 atoms, 3×3×3 k-mesh, further k-points of its own for the field's response): 15 s on 16 vCPUs (AMD EPYC).", "phono3py and FourPhonon, phonon Boltzmann transport with three-phonon scattering and randomly sampled four-phonon processes, after a fit of force constants to given forces (44 atoms, 225 three-phonon q-points): 17 min on 16 vCPUs (AMD EPYC).", "Together these used 7.4 vCPU-hours."]}}